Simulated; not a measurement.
{"formula": "ZnRh2O4", "space_group": "Fd-3m", "property": "point defect", "of": {"defect": "Cl on O's site"}, "method": {"name": "r²SCAN supercell at one k-point, searched from several starting structures in PBEsol, relaxed in VASP, given its energies by single points in our DFT code, corrected for its size, and set against HSE06's band edges", "program": "VASP 6.6.1 for the supercells' structures, with our DFT code for their energies, our DFT code for the band edges and the permittivity, and pydefect 0.10.1 for the correction", "known_error": "Twenty donors' levels were 0.15 eV from measured ones on average, but the seven deeper than 0.1 eV were 0.4 off and the worst 1.4; formation energies were 0.5 eV off for Schottky and Frenkel pairs, nearly all in halides, and a like calculation of neutral oxygen vacancies was 0.8 eV off. All those tests but the oxygen vacancies' had VASP's energies for the supercells, and not our DFT code's. The cells weren't relaxed again in our DFT code, which would usually change the energies only slightly. A capture's relaxation and emission peak are more sensitive to that."}, "notes": ["The remaining notes are on the crystal's structure and ground state.", "The gap of an oxide of Zn, Cd, In or tetravalent Sn in r²SCAN is often half the real one."], "caution": "Some of these results are doubtful; see the notes after them.", "structure": {"origin_choice": 2, "cell": {"a": 8.521}, "sites": [["Zn", "8a", 0.125, 0.125, 0.125], ["Rh", "16d", 0.5, 0.5, 0.5], ["O", "32e", 0.2599, 0.2599, 0.2599]], "relaxed_in": "r²SCAN", "starting_structure": "a measured one from the Crystallography Open Database"}, "values": {"host_band_gap_eV": 2.9, "stable_charges": [1, 0, -1], "transition_levels": [{"charges": "+1/0", "above_valence_band_eV": 2.32, "below_conduction_band_eV": 0.59}, {"charges": "0/-1", "above_valence_band_eV": 2.52, "below_conduction_band_eV": 0.39}], "formation_energy_with_fermi_level_at_valence_band_top_eV": {"+1": 0.56, "0": 2.88, "-1": 5.4, "-2": 8.88}, "formation_energy_with_fermi_level_in_mid_gap_eV": 2.02, "growth_for_these_energies": {"favours_the_defect": "most", "chemical_potentials_from_elements_at_0_K_eV": {"Cl": -1.2, "O": -1.57}, "in_equilibrium_with": ["Cl₂ gas at 1000 K and 1 bar", "elemental Rh", "solid ZnCl₂ from the Materials Project"]}, "unpaired_electrons": {"+1": 0, "0": 1, "-1": 2}, "capture_of_a_carrier": {"charge_before": 0, "captures": "hole", "zero_phonon_line_eV": 2.32, "relaxation_energy_eV": 0.14, "mean_phonon_energy_meV": null, "huang_rhys_factor": null, "classical_barrier_to_nonradiative_capture_eV": null, "emission_peak_if_radiative_eV": 2.18, "emission_width_at_300_K_eV": 0.2}}, "ground_state": {"method": "r²SCAN", "program": "our DFT code", "energy_above_hull_meV_per_atom": 0, "magnetic_order": "none"}, "notes_on_the_results": {"notes": ["Charges from +1 to −3 were calculated, in a supercell of 84 atoms whose images lie 10.4 Å apart. There, at one mean-value k-point, away from Γ, VASP relaxed 20 defect structures with PBEsol, and then, with r²SCAN, the best at each charge that the defect held. A relaxation stops, often at its first step in the second functional, once it is predicted to gain under 4 meV more in the first or 8 meV in the second, and that gain is counted. One that runs out of steps may have up to 50 meV left. The size correction (after Kumagai and Oba) uses a static permittivity of 11.0.", "Aligned by the mean electrostatic potential, HSE06's valence-band top lies 1.01 eV below r²SCAN's, and its conduction-band bottom 0.55 eV above r²SCAN's, whose gap is 1.34 eV with the supercell's settings. Unless it is said below, a deep level stays put while those edges move, so its depth changes by that edge's shift.", "The formation energies and levels are from single points in our DFT code with r²SCAN, at the same k-point, on the structures that VASP relaxed: the perfect cell's and the defect's at charges of +1, 0, −1, −2 and −3, and also as the trapped electron distorts it. The elements' energies are our DFT code's too, as the chemical potentials are. The structures, the spins, the orbitals that decide which states count and the relaxation that follows a capture are VASP's. So are r²SCAN's own gap and band edges above.", "At a charge of +1, it has 3 Rh at 2.33 Å and 1 Zn at 2.35 Å, where O had 1 Zn at 1.99 Å and 3 Rh at 2.05 Å, and lies 0.3 Å off the site, and one Zn atom has moved 0.7 Å away from the defect's site. At a charge of 0, with one unpaired electron and 59% of the atoms' spin on three Rh, it has 1 Zn at 2.31 Å and 3 Rh at 2.33 Å, where O had 1 Zn at 1.99 Å and 3 Rh at 2.05 Å, and lies 0.4 Å off the site, and one Zn atom has moved 0.7 Å away from the defect's site. At a charge of −1, with two unpaired electrons and 68% of the atoms' spin on three Rh, it has 1 Zn at 2.25 Å and 3 Rh at 2.37 Å, where O had 1 Zn at 1.99 Å and 3 Rh at 2.05 Å, and lies 0.5 Å off the site, and one Zn atom has moved 0.7 Å away from the defect's site.", "At a charge of 0 the defect can capture a hole from the valence-band top, which frees 2.32 eV. The atoms then move, by 0.6 amu^½ Å in mass-weighted distance, and give 0.14 eV to phonons, so the emission peaks at 2.18 eV. Of that relaxation, 0.08 eV is the correction for the cell's size, mostly for the ions' polarisation beyond it. The motion and its forces are only those within the cell. They relax too little within the cell for the phonons' energy to be told from noise, but by a classical estimate the band is 0.20 eV wide at half its height at 300 K. As it came, that energy is 64 meV, for a Huang–Rhys factor of 2.2, which is only for information. The two states' parabolas cross 8.5 eV up, which is the classical barrier to capture without light. Any error in HSE06's gap passes into these energies. With so little relaxation the barrier can't be told from noise either. In our tests in GaN, this method's emission peaks were 0.15 to 0.9 eV too low.", "With the Fermi level at the valence-band top, the formation energy is 13.80 eV at a charge of −3. By these runs that charge is never stable, and in a larger cell the defect may not keep it.", "Cl₂ and O₂ are taken as no richer than at 1000 K and 1 bar, and all else is at 0 K. The supercell's shape and volume were held, and the strain around this Cl reaches its images, so the formation energies may be too high or too low.", "At a charge of −2, where it isn't stable, the last carriers may be the band's own, which only so small a cell holds near the defect. The level (0/−1) lies inside r²SCAN's own conduction band, and would leave the gap if it moved with that edge to HSE06's. The charge 0 is stable by only 0.10 eV, which is within this method's error, so it may not be stable at all. Each charge's spin was chosen at a k-point that splits degenerate levels, and in PBEsol unless another came close there, so a higher one may be the true one. Only the nearest neighbours are listed, so longer bonds may be left out. In such a compound of Rh, HSE06's gap may be too wide as well as too narrow, and the levels' depths err with it. The edges' error also passes into the formation energies of charged states, and of those with a shallow or localised carrier."]}, "run_times": {"this_property": ["Our DFT code, r²SCAN single point, 8 runs: from 4 s (14 atoms, 4×4×4 k-mesh) to 2.3 min (84 atoms, 1 k-point, spin-polarised) on 4 vCPUs, summing to 9.5 min.", "Our DFT code, HSE06 single point with band energies (14 atoms, 5×5×5 k-mesh, bands at 3 k-points): 57 s on 16 vCPUs (AMD EPYC).", "Our DFT code, r²SCAN single point with band energies (14 atoms, 5×5×5 k-mesh, bands at 4 k-points): 7 s on 4 vCPUs (AMD EPYC).", "Our DFT code, r²SCAN DFPT Γ-point phonons, permittivity and Born charges with their ground state (14 atoms, 5×5×5 k-mesh, further k-points of its own for the field's response): 37 s on 16 vCPUs (AMD EPYC).", "pydefect, finite-size charge corrections, 29 runs: 2 to 5 s each on 4 vCPUs, summing to 83 s.", "Our DFT code, r²SCAN single point with band energies (14 atoms, 5×5×5 k-mesh, bands at 16 k-points): 12 s on 4 vCPUs (Intel Xeon).", "Its runs, timed or not, include those on the perfect crystal, and any on an element, but not those behind its hull of competing phases."]}}